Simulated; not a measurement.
{"material": "amorphous SiO₂/largely crystalline HfO₂ with an oxide layer of 75% Y and 25% Ga", "family": "dipole layers between amorphous silica and largely crystalline hafnia", "design": {"dopant": "Ga", "codopant": "Y", "share": 75}, "added_cations_1e14_per_cm2": {"Ga": 1.81, "Y": 5.44}, "method": "Learned potentials made this structure. NEP89 quenched the two films, and PET-MAD relaxed them, and then, with every mass set to 25 u, melted the middle of the stack at 5000 K, held it at 3200 K for 4.5 ps, cooled it to 1400 K in 9 ps and then to 100 K, and relaxed it. r²SCAN at 500 eV (PAW, Γ point, dipole correction) then relaxed it for up to 12 steps, towards 0.12 eV/Å. Atoms tagged 0 stayed where the potentials put them, and those tagged 2 moved as one body. The undoped stacks' and crystalline oxides' values were calculated beforehand in the DFT code, with the same PAW files. A threshold shift is the vacuum step of a blank, which is the same stack with a layer of HfO₂, less this stack's.", "check_against_measurements": "This method missed its check: for six elements, differences between mean shifts were 0.32 V off, where 0.25 was allowed and predicting no change gives 0.44. That supports a large change's direction, and not its size. The other quantities are unchecked. No measured shift was compared for Ga. Measured with Y alone, in other stacks: −0.14 V for 0.1 nm of its oxide, and −0.22 V for 0.7 nm (Zheng et al., IEEE Transactions on Electron Devices, 2022).", "limits": "There is no silicon channel, gate metal or fixed charge, and the layer was put at the interface by hand. The potentials have no explicit long-range electrostatics. PET-MAD's energies favour large dipoles more than r²SCAN's do, so it probably exaggerates differences between layers. The slab's free faces can set its gap. The melt's height is fixed by an assumed volume for each oxide, which the added thickness mostly repeats.", "note": "This is one small glass. Its step scatters from glass to glass by 0.6 to 1.2 V, depending on the layer, so only the mean of many is a prediction. A state's shares are as the DFT code divides it among the atoms, and another division would give other shares.", "zero_of_the_shifts": "The blank only adds HfO₂ to HfO₂, which should shift nothing, yet its vacuum step lies 0.26 ± 0.05 V from that of the stack with no layer, for an unknown cause. So the zero of these shifts is unsure by about that much, and those from the blank were mostly more negative than the measured ones. This layer's mean shift is negative from the blank and positive from the stack with no layer, so the calculation doesn't show which way it moves a threshold.", "threshold_shift_of_all_cells_V": {"mean": -0.229, "standard_error": 0.067, "cells": 128, "mean_from_the_stack_with_no_layer": 0.036}, "r2SCAN": {"vacuum_step_hafnia_less_silica_eV": -0.071, "slab_gap_eV": 4.153, "highest_filled_state_shares": {"Si": 0.0, "O": 0.95, "Hf": 0.04, "Y": 0.0, "Ga": 0.0}, "lowest_empty_state_shares": {"Si": 0.0, "O": 0.5, "Hf": 0.48, "Y": 0.02, "Ga": 0.0}, "threshold_shift_V": -0.325, "largest_force_left_eV_per_angstrom": 0.092, "dopants": {"Ga": {"effective_coordination_number": 4.09, "oxygen_bond_angstrom": 1.875, "share_of_its_oxygens_on_Si": 0.33, "share_of_its_oxygens_on_Hf": 0.78}, "Y": {"effective_coordination_number": 5.55, "oxygen_bond_angstrom": 2.286, "share_of_its_oxygens_on_Si": 0.5, "share_of_its_oxygens_on_Hf": 0.75}}, "Si_O_Si_bridges": 39, "oxygens_on_one_Si": 18, "O_O_bonds": 0}, "structure_from_the_learned_potentials": {"cell_angstrom": [10.5, 10.5, 30.0], "elements": "Si O O Si Si Si Si O O Si Si O Si O O O O O O Si O O Si O O O O Si O Si O Si O O O O O O Si O O O Si O Si O Si Si O Si O Si Si O O Si O O O O O O O Si O Si O O O O O O O O O O Hf O O O O O O Hf Hf O Hf Hf Hf Hf O Hf O O Hf Hf Hf O O O O O O Hf Hf O O O O O O O Hf O O Hf O O O O O Hf O Hf O O O O O O O Hf O Hf O Hf Hf O O O Hf O Hf Hf O O O O O Y O O Y O O Ga Ga Y O Y Y O Y O", "tags": "11100111110010101000110110011010100010101011100001110010100110110111010111121121121111111211121121112122112111212211122121112212122112112111221111111111111111111111", "positions_angstrom": [[9.889, 0.657, 15.466], [4.351, 4.394, 10.59], [2.154, 10.249, 11.312], [3.596, 3.694, 6.58], [5.059, 10.08, 8.4], [5.578, 7.006, 12.572], [9.526, 6.878, 16.391], [1.091, 0.614, 15.437], [8.666, 4.322, 13.234], [1.134, 9.245, 12.146], [6.963, 6.134, 8.168], [6.933, 4.547, 8.458], [9.079, 10.104, 10.926], [4.485, 0.013, 5.19], [5.38, 7.649, 14.039], [4.47, 0.942, 7.704], [3.472, 1.87, 10.216], [0.477, 1.61, 7.847], [4.698, 9.013, 7.252], [1.615, 8.083, 7.039], [1.064, 7.688, 11.848], [10.282, 5.896, 9.276], [4.222, 6.594, 6.533], [9.465, 1.822, 14.472], [8.209, 3.711, 10.631], [10.227, 4.294, 7.19], [6.672, 10.283, 8.567], [3.602, 0.384, 10.91], [3.574, 9.51, 15.595], [5.058, 1.201, 6.187], [4.236, 6.928, 11.643], [3.952, 9.093, 5.789], [9.913, 0.194, 9.664], [4.401, 7.62, 5.252], [2.312, 8.982, 5.83], [0.42, 6.954, 6.967], [8.596, 6.202, 11.43], [8.428, 6.353, 7.465], [4.362, 3.104, 9.594], [5.656, 6.439, 7.276], [10.176, 9.966, 12.134], [4.059, 3.789, 8.128], [2.814, 3.762, 13.676], [2.775, 4.994, 12.557], [7.287, 3.271, 9.383], [4.502, 2.638, 5.736], [7.608, 0.792, 7.668], [0.862, 3.185, 7.664], [8.03, 2.126, 8.539], [7.778, 7.415, 10.794], [1.77, 9.239, 13.685], [0.881, 5.003, 10.044], [9.959, 5.845, 7.706], [2.048, 3.235, 6.564], [8.735, 8.605, 10.388], [10.395, 0.1, 8.101], [6.853, 6.975, 9.544], [1.39, 3.783, 9.091], [3.802, 5.15, 5.932], [4.355, 9.898, 9.838], [4.26, 4.013, 14.428], [8.996, 0.065, 7.239], [0.123, 4.548, 11.422], [3.463, 5.568, 11.184], [0.916, 9.347, 7.84], [8.987, 4.655, 11.697], [5.878, 2.57, 9.759], [4.422, 0.354, 12.349], [6.688, 1.162, 6.352], [2.216, 5.888, 10.243], [2.917, 7.122, 7.448], [6.762, 7.969, 11.983], [4.21, 2.658, 20.573], [2.487, 2.281, 13.184], [9.317, 1.028, 16.957], [6.838, 0.236, 24.81], [2.831, 0.495, 14.106], [2.8, 6.925, 15.492], [8.768, 6.013, 23.17], [1.464, 3.631, 20.169], [9.64, 5.349, 16.947], [10.032, 3.972, 22.429], [0.758, 3.021, 16.974], [2.097, 6.555, 19.489], [6.344, 4.02, 13.907], [6.281, 2.52, 12.804], [8.223, 1.667, 18.455], [0.096, 4.108, 18.538], [0.41, 2.206, 21.289], [5.366, 5.813, 23.68], [9.238, 7.502, 21.073], [5.684, 2.275, 21.932], [1.749, 0.68, 20.617], [3.678, 9.404, 23.638], [2.896, 9.773, 19.394], [10.415, 5.877, 21.887], [7.705, 7.591, 22.464], [6.162, 6.196, 21.799], [10.066, 9.601, 19.97], [6.56, 1.763, 20.012], [6.75, 4.814, 24.654], [9.461, 9.632, 15.175], [0.47, 7.514, 22.934], [5.598, 9.855, 23.62], [8.689, 8.423, 19.211], [4.144, 10.243, 21.05], [7.512, 2.679, 22.72], [1.748, 5.353, 17.918], [6.942, 8.376, 20.684], [2.451, 8.064, 20.875], [2.09, 2.476, 22.555], [5.888, 4.595, 18.805], [2.842, 0.548, 22.382], [6.164, 7.884, 23.79], [7.427, 4.088, 15.581], [5.927, 10.067, 20.008], [8.448, 3.725, 18.205], [6.484, 0.268, 22.002], [4.724, 4.1, 22.656], [0.178, 5.858, 19.857], [3.612, 6.544, 24.182], [2.995, 4.041, 21.503], [4.816, 8.317, 19.296], [5.105, 2.715, 18.739], [8.647, 9.27, 23.081], [9.991, 0.804, 22.525], [7.435, 6.707, 18.707], [9.003, 2.4, 24.759], [6.459, 2.017, 17.378], [1.939, 5.639, 22.147], [4.558, 1.29, 23.206], [4.648, 7.725, 15.879], [5.204, 5.925, 16.636], [8.28, 0.929, 23.64], [3.45, 2.974, 17.697], [10.306, 9.287, 21.903], [8.404, 4.056, 23.855], [4.586, 0.376, 18.569], [9.859, 7.982, 17.548], [3.786, 5.622, 20.117], [2.562, 7.672, 22.938], [1.557, 9.603, 22.686], [5.684, 6.586, 19.836], [7.256, 5.174, 17.307], [6.131, 5.525, 12.686], [0.056, 7.111, 15.175], [6.427, 0.082, 14.323], [1.629, 4.397, 14.643], [1.93, 0.136, 17.84], [5.345, 0.415, 16.312], [3.53, 1.55, 15.605], [9.817, 2.301, 19.629], [9.744, 3.761, 15.136], [7.747, 0.3, 11.492], [2.311, 8.111, 18.229], [6.372, 0.749, 12.623], [2.129, 1.734, 16.972], [1.398, 8.916, 16.354], [7.61, 10.107, 18.786], [7.543, 8.772, 14.682], [3.176, 4.809, 16.444], [7.976, 6.876, 15.908], [1.551, 6.686, 13.7], [6.173, 8.905, 16.395]]}, "structure_after_r2SCAN": {"cell_angstrom": [10.5, 10.5, 30.0], "elements": "Si O O Si Si Si Si O O Si Si O Si O O O O O O Si O O Si O O O O Si O Si O Si O O O O O O Si O O O Si O Si O Si Si O Si O Si Si O O Si O O O O O O O Si O Si O O O O O O O O O O Hf O O O O O O Hf Hf O Hf Hf Hf Hf O Hf O O Hf Hf Hf O O O O O O Hf Hf O O O O O O O Hf O O Hf O O O O O Hf O Hf O O O O O O O Hf O Hf O Hf Hf O O O Hf O Hf Hf O O O O O Y O O Y O O Ga Ga Y O Y Y O Y O", "tags": "11100111110010101000110110011010100010101011100001110010100110110111010111121121121111111211121121112122112111212211122121112212122112112111221111111111111111111111", "positions_angstrom": [[10.045, 0.743, 15.458], [4.412, 4.461, 10.551], [2.205, 10.316, 11.343], [3.596, 3.694, 6.58], [5.059, 10.08, 8.4], [5.633, 7.045, 12.577], [9.686, 6.954, 16.386], [1.237, 0.667, 15.455], [8.7, 4.352, 13.221], [1.215, 9.29, 12.185], [6.963, 6.134, 8.168], [6.933, 4.547, 8.458], [9.144, 10.107, 10.936], [4.485, 0.013, 5.19], [5.472, 7.68, 14.05], [4.47, 0.942, 7.704], [3.497, 1.913, 10.226], [0.477, 1.61, 7.847], [4.698, 9.013, 7.252], [1.615, 8.083, 7.039], [1.186, 7.731, 11.891], [10.309, 5.9, 9.269], [4.222, 6.594, 6.533], [9.663, 1.914, 14.448], [8.244, 3.718, 10.62], [10.227, 4.294, 7.19], [6.672, 10.283, 8.567], [3.65, 0.43, 10.92], [3.739, 9.59, 15.585], [5.058, 1.201, 6.187], [4.276, 6.979, 11.657], [3.952, 9.093, 5.789], [9.955, 0.202, 9.666], [4.401, 7.62, 5.252], [2.312, 8.982, 5.83], [0.42, 6.954, 6.967], [8.624, 6.214, 11.401], [8.428, 6.353, 7.465], [4.388, 3.14, 9.601], [5.656, 6.439, 7.276], [10.234, 9.962, 12.145], [4.059, 3.789, 8.128], [2.958, 3.819, 13.7], [2.869, 5.024, 12.557], [7.302, 3.278, 9.387], [4.502, 2.638, 5.736], [7.608, 0.792, 7.668], [0.862, 3.185, 7.664], [8.03, 2.126, 8.539], [7.81, 7.437, 10.776], [1.87, 9.309, 13.711], [0.912, 5.014, 10.044], [9.959, 5.845, 7.706], [2.048, 3.235, 6.564], [8.791, 8.613, 10.386], [10.395, 0.1, 8.101], [6.875, 6.994, 9.532], [1.39, 3.783, 9.091], [3.802, 5.15, 5.932], [4.354, 9.919, 9.837], [4.407, 4.096, 14.435], [8.996, 0.065, 7.239], [0.154, 4.557, 11.417], [3.514, 5.612, 11.178], [0.916, 9.347, 7.84], [9.024, 4.673, 11.679], [5.896, 2.581, 9.774], [4.509, 0.396, 12.33], [6.688, 1.162, 6.352], [2.247, 5.896, 10.246], [2.917, 7.122, 7.448], [6.799, 8.005, 11.952], [4.398, 2.734, 20.58], [2.637, 2.338, 13.206], [9.474, 1.149, 16.937], [7.035, 0.311, 24.81], [2.969, 0.544, 14.125], [2.959, 7.008, 15.534], [8.965, 6.088, 23.17], [1.654, 3.713, 20.176], [9.8, 5.429, 16.954], [10.229, 4.047, 22.429], [0.933, 3.108, 16.983], [2.286, 6.63, 19.489], [6.511, 4.078, 13.892], [6.351, 2.568, 12.809], [8.4, 1.749, 18.468], [0.28, 4.185, 18.552], [0.596, 2.294, 21.3], [5.562, 5.888, 23.68], [9.428, 7.568, 21.078], [5.878, 2.355, 21.937], [1.941, 0.757, 20.623], [3.875, 9.479, 23.638], [3.077, 9.864, 19.395], [10.607, 5.953, 21.891], [7.901, 7.666, 22.464], [6.344, 6.275, 21.793], [10.269, 9.658, 19.964], [6.752, 1.838, 20.013], [6.947, 4.889, 24.654], [9.563, 9.732, 15.18], [0.667, 7.588, 22.934], [5.795, 9.93, 23.62], [8.877, 8.493, 19.217], [4.344, 10.324, 21.042], [7.709, 2.754, 22.72], [1.931, 5.436, 17.923], [7.13, 8.45, 20.683], [2.666, 8.137, 20.877], [2.287, 2.551, 22.555], [6.073, 4.653, 18.81], [3.039, 0.622, 22.382], [6.36, 7.958, 23.79], [7.572, 4.164, 15.587], [6.124, 10.135, 20.011], [8.634, 3.803, 18.222], [6.68, 0.343, 22.003], [4.921, 4.174, 22.657], [0.365, 5.94, 19.855], [3.808, 6.619, 24.182], [3.192, 4.114, 21.515], [5.018, 8.386, 19.274], [5.279, 2.768, 18.747], [8.843, 9.345, 23.081], [10.187, 0.879, 22.525], [7.627, 6.777, 18.71], [9.199, 2.475, 24.759], [6.64, 2.094, 17.38], [2.135, 5.714, 22.147], [4.755, 1.365, 23.206], [4.801, 7.81, 15.915], [5.367, 6.014, 16.672], [8.477, 1.003, 23.64], [3.632, 3.047, 17.704], [10.507, 9.361, 21.909], [8.601, 4.13, 23.855], [4.776, 0.46, 18.566], [10.03, 8.052, 17.546], [3.98, 5.702, 20.116], [2.758, 7.746, 22.938], [1.753, 9.678, 22.686], [5.872, 6.657, 19.834], [7.428, 5.242, 17.322], [6.18, 5.56, 12.663], [0.221, 7.186, 15.177], [6.537, 0.134, 14.301], [1.784, 4.468, 14.67], [2.116, 0.222, 17.846], [5.512, 0.496, 16.315], [3.676, 1.624, 15.604], [10.0, 2.376, 19.639], [9.887, 3.841, 15.147], [7.818, 0.324, 11.482], [2.492, 8.196, 18.239], [6.45, 0.798, 12.61], [2.3, 1.822, 16.978], [1.553, 8.987, 16.384], [7.808, 10.181, 18.788], [7.685, 8.839, 14.656], [3.356, 4.885, 16.456], [8.143, 6.955, 15.888], [1.737, 6.758, 13.741], [6.343, 8.986, 16.379]]}, "run_times": ["melt and quench of 2 cells with the learned potential PET-MAD, 64 runs (164 atoms): 2,831 to 5,038 s each on 4 vCPUs (AMD EPYC, Intel Xeon).", "r²SCAN relaxation, 128 runs (164 atoms): 103 to 878 s each on 16 vCPUs (AMD EPYC, Intel Xeon).", "HSE06 single point, 4 runs (164 atoms): 434 to 702 s each on 16 vCPUs (AMD EPYC, Intel Xeon)."]}